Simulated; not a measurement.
{"formula": "C15H14BrMnN2O3S", "space_group": "P-1", "property": "spin–orbit splittings at the band edges", "method": {"name": "r²SCAN with spin–orbit coupling", "program": "dft", "known_error": "In our tests on 11 semiconductors with no atom heavier than tellurium, r²SCAN's split-off energies were typically 5% under the measured ones (in Carrier and Wei, arXiv:cond-mat/0403409), while its gaps are usually too narrow, and its spin splittings have had only one test against measurement (Sakano et al., arXiv:1205.3005)."}, "notes": ["The bands, and so the gap, were made self-consistent with spin–orbit coupling, with no atom moved.", "The crystal has an inversion, which with time reversal keeps every level twofold, so no band's spins are split.", "Coordinates of k are in the reciprocal axes of the conventional cell.", "The remaining notes are on the crystal's structure and ground state.", "In a crystal of molecules, the gap in r²SCAN+rVV10 was typically 35 to 45% narrower than by G₀W₀ in our tests."], "structure": {"cell": {"a": 6.482, "b": 7.658, "c": 16.648, "alpha": 84.52, "beta": 87.72, "gamma": 71.76}, "sites": [["N", "2i", 0.0153, 0.3677, 0.3594], ["N", "2i", 0.2698, 0.4259, 0.2361], ["H", "2i", 0.0515, 0.7022, 0.2244], ["H", "2i", 0.0232, 0.8017, 0.5405], ["H", "2i", 0.0516, 0.4723, 0.8033], ["H", "2i", 0.1969, 0.9447, 0.9505], ["H", "2i", 0.2298, 0.3305, 0.1261], ["H", "2i", 0.2292, 0.1764, 0.6737], ["H", "2i", 0.3015, 0.5574, 0.4754], ["H", "2i", 0.371, 0.5213, 0.3375], ["H", "2i", 0.3232, 0.4459, 0.8911], ["H", "2i", 0.4083, 0.2337, 0.5418], ["H", "2i", 0.4219, 0.6323, 0.2437], ["H", "2i", 0.3999, 0.156, 0.9971], ["H", "2i", 0.5023, 0.2992, 0.1519], ["H", "2i", 0.4146, 0.598, 0.7267], ["Mn", "2i", 0.2493, 0.1737, 0.3015], ["C", "2i", 0.0497, 0.5605, 0.2403], ["C", "2i", 0.0458, 0.4598, 0.6778], ["C", "2i", 0.0769, 0.6625, 0.5692], ["C", "2i", 0.1979, 0.9819, 0.356], ["C", "2i", 0.1945, 0.3134, 0.6432], ["C", "2i", 0.2327, 0.5242, 0.5329], ["C", "2i", 0.2717, 0.8346, 0.9957], ["C", "2i", 0.2914, 0.3457, 0.57], ["C", "2i", 0.3383, 0.3965, 0.1498], ["C", "2i", 0.3443, 0.5632, 0.097], ["C", "2i", 0.4223, 0.5, 0.2752], ["C", "2i", 0.4358, 0.0252, 0.2361], ["C", "2i", 0.4571, 0.1539, 0.3702], ["C", "2i", 0.4799, 0.7785, 0.0238], ["C", "2i", 0.4792, 0.3761, 0.9188], ["O", "2i", 0.1661, 0.8566, 0.3927], ["O", "2i", 0.4055, 0.8754, 0.5831], ["O", "2i", 0.4472, 0.0721, 0.8059], ["S", "2i", 0.1267, 0.6978, 0.0394], ["Br", "2i", 0.0439, 0.8423, 0.7932]], "relaxed_in": "r²SCAN+rVV10", "starting_structure": "a measured one from the Crystallography Open Database"}, "values": {"r²SCAN_gap_without_the_coupling_eV": 2.81, "r²SCAN_gap_with_the_coupling_eV": 2.79, "valence_top_at": "zone-boundary point k = (0, 0.5, 0)", "conduction_bottom_at": "zone-boundary point k = (0, 0.5, 0)", "valence_spin_splitting_meV": 0, "valence_spin_splitting_coefficient_α_eV_Å": 0, "conduction_spin_splitting_meV": 0, "conduction_spin_splitting_coefficient_α_eV_Å": 0}, "ground_state": {"method": "r²SCAN+rVV10", "program": "dft", "energy_above_hull_meV_per_atom": 259, "magnetic_order": "none"}, "notes_on_the_results": {"notes": ["Without the coupling, the valence edge at the zone-boundary point k = (0, 0.5, 0) has three levels within 104 meV. With it, the second pair of levels there lies 73 meV lower than the first, and the third 130 meV lower. The closest fit to one threefold level has a split-off energy of 67 meV. That doesn't count as a value, since without the coupling another level lies only 44 meV beyond them, and may be among those pairs.", "Without the coupling, the conduction edge isn't a threefold level that lies clear of the other bands, so it gets no split-off energy.", "The remaining notes are on the crystal's structure and ground state.", "Its volume ends 7% smaller than in the measured structure from which it began. The calculation leaves out thermal and zero-point expansion."]}, "run_times": {"this_property": ["r²SCAN single point, 2 runs (74 atoms): 11 s (18 k-points) and 21 s (60 k-points) on 16 vCPUs (AMD EPYC).", "r²SCAN single point with band energies, 3 runs (74 atoms, 18 k-points): from 15 s (bands at 24 k-points) to 27 s (bands at 62 k-points) on 16 vCPUs, summing to 62 s.", "r²SCAN+SOC single point with band energies (74 atoms, 18 k-points, with a search for the band edges over many further k-points): 38 s on 16 vCPUs (AMD EPYC).", "Together these used 35 vCPU-minutes."]}}